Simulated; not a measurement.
{"formula": "Ti3WN4", "space_group": "Pm-3m", "property": "dilute substitutional solute", "of": {"solute": "Y"}, "method": {"name": "r²SCAN supercell, relaxed in a fixed cell and corrected for its strain", "program": "dft", "known_error": "In pure non-magnetic metals, plain r²SCAN missed 22 measured heats of solution by 0.13 eV on average and up to 0.5, 32 changes of volume by 0.6 Å³ and up to 3.8, with transition metals' the worst, and 18 bindings with a vacancy by 0.07 eV and up to 0.2, and all three heats at saturation were 0.3 to 0.7 eV too high; no compound was checked."}, "notes": ["One atom of Y took the place of one of W or Ti or N in a supercell of 72 atoms that repeats every 9.5 Å, and the atoms were relaxed in the fixed cell. Each of four unlike sites was calculated.", "No site between the atoms was calculated. Each relaxation kept its starting symmetry, so a lower form with less would have been missed. Zero-point motion and the entropy of vibrations are left out.", "An element's sites are numbered in the order in which the structure lists them.", "The values leave out spin–orbit coupling."], "caution": "Some of these results are doubtful; see the notes after them.", "values": {"heat_of_solution_from_its_element_eV": null, "heat_of_solution_at_saturation_eV": null, "change_of_volume_Å3_per_solute_atom": null}, "structure": {"cell": {"a": 4.253}, "sites": [["Ti", "3c", 0, 0.5, 0.5], ["W", "1a", 0, 0, 0], ["N", "1b", 0.5, 0.5, 0.5], ["N", "3d", 0.5, 0, 0]], "relaxed_in": "r²SCAN", "starting_structure": "an ordered model of a disordered alloy, made by putting other elements into a structure from the Materials Project or the Crystallography Open Database and relaxing it with the learned potential PET-OMat"}, "ground_state": {"method": "r²SCAN", "program": "dft", "energy_above_hull_meV_per_atom": 138, "magnetic_order": "none"}, "notes_on_the_results": {"notes": ["With the Y on W, a check fails. The crystal itself has a lower form, into which the defect lets it relax. With the atom put back, the supercell of 72 atoms relaxes to 6 meV per atom under the crystal, or 0.42 eV in all. There W has moved furthest, by 0.24 Å, and to within 0.1 Å the space group is R-3. In a metal, so small a gain may come from the sampling of k-points. So the numbers below are only as calculated, and none counts as a value.", "Its heat of solution on W is −3.29 eV, counted from hcp Y (space group P6_3/mmc, ferromagnetic in r²SCAN, unlike the real metal; the moments lower it by about 40 meV per atom), so dissolving it gives off heat. By these energies the host can't form from its gas at 1000 K and 1 bar, so that is in the growth that needs the least of it, with a chemical potential, counted from the element at 0 K, of 0.00 eV for W, in equilibrium with elemental W and solid TiN from the Materials Project. It would be −1.79 eV on Ti, 11.64 eV on N2 and 12.82 eV on N1. At saturation the heat on W is −0.06 eV, with chemical potentials, counted from the elements at 0 K, of −3.23 eV for Y and 0.00 eV for W, in equilibrium with elemental W, solid TiN from the Materials Project and solid YWN₃ from our own calculations. That heat depends on how stable solid YWN₃ really is, for which only a predicted structure was used. With little or no cost even then, it may dissolve far beyond the dilute limit, or form a compound that isn't listed. The host lies 138 meV per atom above its competing phases, which set the chemical potentials. Its own atoms' are on average that much higher, and one element's may be several times that, which would shift the heats.", "Relaxing moves the nearest atoms: 6 N by 0.09 Å outwards on average. By the cell's stress and the host's bulk modulus, each atom of Y would swell the crystal by 8.4 Å³, or 87% of a mean atom's volume. For the fixed cell's strain, 0.07 eV has been taken off its energy there. For so large a misfit, larger cells changed the heats by up to 0.2 eV in our tests. No moment was put on the solute.", "With the Y on Ti, a check fails. The crystal itself has a lower form, into which the defect lets it relax. With the atom put back, the supercell of 72 atoms relaxes to 4 meV per atom under the crystal, or 0.29 eV in all. There W has moved furthest, by 0.16 Å, and to within 0.1 Å the space group is P-1. In a metal, so small a gain may come from the sampling of k-points. With the Y on N2, a check fails. The crystal itself has a lower form, into which the defect lets it relax. With the atom put back, the supercell of 72 atoms relaxes to 4 meV per atom under the crystal, or 0.27 eV in all. There W has moved furthest, by 0.18 Å, and to within 0.1 Å the space group is P-1. In a metal, so small a gain may come from the sampling of k-points. That bears on no value, but does on any figure above for that site or pair."]}, "run_times": {"this_property": ["Choice of a supercell: 2 s on 16 vCPUs (AMD EPYC).", "r²SCAN single point, 15 runs: from 19 s (8 atoms, 1,944 k-points) to 3.1 min (72 atoms, 6×6×6 k-mesh) on 16 vCPUs (AMD EPYC), summing to 22 min.", "r²SCAN relaxation in a fixed cell, 8 runs (72 atoms, 3×3×3 k-mesh): from 30 s (7 steps) to 2.1 min (13 steps) on 16 vCPUs (AMD EPYC), summing to 10 min.", "Together these used 8.5 vCPU-hours.", "Its runs, timed or not, include those on the perfect crystal, but not any shared ones behind its elements' energies and its competing phases."]}}